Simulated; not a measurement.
{"formula": "PrBiCu2O2Se2", "space_group": "P4mm", "property": "band gap", "method": {"name": "HSE06, without phonons or spin–orbit coupling", "program": "Our DFT code (and our DFT code for the ground state's spin–orbit coupling)", "known_error": "We have no test on a narrow gap among heavy atoms with 4f electrons in the core, and in our tests on 56 compounds of Tl, Pb or Bi, HSE06 without spin–orbit coupling missed the measured gap by 0.5 eV on average, and was usually too wide."}, "notes": ["Spin–orbit coupling, which is left out, may narrow or close this gap.", "In our tests on 266 insulators with bismuth, it took 0.45 eV off the gap in the median, and up to 1.7.", "Real 4f levels can lie within the gap, and absorb light below it.", "The remaining notes are on the crystal's structure and ground state.", "Pr is calculated as trivalent, with its 4f electrons held in the core, so their moment and levels are left out. Its PAW file is pslibrary's, regenerated with an added f projector that was set by agreement with VASP.", "Pr's filled 4f level can really lie above the anions' bands, and narrow the gap greatly. Pr₂O₃'s measured optical gap is 3.9 eV (quoted by Boust et al., arXiv:2110.00400), while in our test HSE06 gave 5.3 with Pr's 4f shell frozen.", "The ground state's two gaps alone don't show whether spin–orbit coupling has inverted the bands."], "values": {"band_gap_eV": 1.14, "gap_type": "indirect, but nearly direct", "valence_top_at": "Γ", "conduction_bottom_at": "Z", "least_direct_gap_eV": 1.17, "least_direct_gap_at": "Z", "band_gap_with_spin_orbit_eV": null}, "structure": {"cell": {"a": 3.973, "c": 8.911}, "sites": [["Pr", "1a", 0, 0, 0], ["Bi", "1b", 0.5, 0.5, 0.2786], ["Cu", "2c", 0.5, 0, 0.6496], ["O", "2c", 0.5, 0, 0.1487], ["Se", "1a", 0, 0, 0.4852], ["Se", "1b", 0.5, 0.5, 0.8264]], "relaxed_in": "r²SCAN", "starting_structure": "a calculated one from the Open Quantum Materials Database"}, "ground_state": {"method": "r²SCAN", "program": "Our DFT code, and our DFT code for spin–orbit coupling", "energy_above_hull_meV_per_atom": 0, "band_gap_eV": 0.55, "band_gap_with_spin_orbit_eV": 0.31, "magnetic_order_without_4f_moments": "none"}, "notes_on_the_results": {"notes": ["The gap with spin–orbit coupling isn't calculated in HSE06, since the build that ran it can't add the coupling with 4f electrons in the core. The change that the coupling makes in the ground state's gap can't stand in for HSE06's, since that gap is closed or may be inverted.", "The remaining notes are on the crystal's structure and ground state.", "The earlier builds can't add it with PAW files that hold 4f electrons in the core. The two runs' gaps are 0.31 eV with the coupling and 0.55 eV without it."]}, "run_times": {"this_property": ["Our DFT code, HSE06 single point with band energies (8 atoms, 147 k-points, bands at 3 k-points): 1.7 min on 16 vCPUs (Intel Xeon)."]}}